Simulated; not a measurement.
{"formula": "AuIn2Te", "space_group": "Pmn2_1", "property": "Bader charges", "method": {"name": "r²SCAN+rVV10, with Bader's analysis of the density", "program": "our DFT code", "known_error": "In our tests on over 100 crystals, our DFT code's and VASP's mean charges of an element differed by 0.01 e in the median, and by about 0.3 e at most, in perchlorates, where our DFT code's match a calculation with all the electrons."}, "notes": ["A Bader charge is not an oxidation state: in a salt it's usually smaller, and in an alloy it also counts how the atoms share the space.", "Our own script averages the atoms' charges, and gives any maximum of the density on a bond between two like atoms of a non-metal or metalloid to those atoms.", "Electrons between the atoms, as in an electride, count as an atom's unless the density has a maximum there.", "The values leave out spin–orbit coupling."], "structure": {"cell": {"a": 4.358, "b": 9.898, "c": 5.039}, "sites": [["Au", "2a", 0, 0.154, 0], ["In", "2a", 0, 0.0236, 0.496], ["In", "2a", 0, 0.3583, 0.6365], ["Te", "2a", 0, 0.6518, 0.7399]], "relaxed_in": "r²SCAN+rVV10", "starting_structure": "a calculated one from the Alexandria database"}, "values": {"mean_charges_e": {"Au": -0.77, "In": 0.66, "Te": -0.54}, "mean_basin_volumes_Å3": {"Au": 26.5, "In": 22.9, "Te": 36.4}}, "ground_state": {"method": "r²SCAN+rVV10", "program": "our DFT code", "energy_above_hull_meV_per_atom": 107, "magnetic_order": "none"}, "run_times": {"this_property": ["Our DFT code, r²SCAN+rVV10 single point with Bader charges (8 atoms, 432 k-points): 22 s on 16 vCPUs (Intel Xeon)."]}}